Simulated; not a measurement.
{"title": "Selective deposition: the packing of a layer of tBuCOOH [pivalic acid] on bare TiN(100)", "series": [{"series": "Selective deposition: a layer of tBuCOOH [pivalic acid] on each surface", "what_changes": "the surface"}, {"series": "Selective deposition: a layer of each inhibitor on bare TiN(100)", "what_changes": "the inhibitor"}], "layer": "a layer of C₅H₉O₂ from tBuCOOH, held by O–Ti bonds", "equation": "tBuCOOH → C₅H₉O₂* + ½ H₂", "notation": "A star marks what is bound to the surface.", "method": {"slab": "The slab was cut from the bulk crystal, with 4 atomic layers. The lowest 2 are held at the bulk's places. Its pattern was then repeated in a wider cell. For this record DFT relaxed all but the 80 held atoms of the slab's 160 (Ti₈₀N₈₀), in a periodic cell of 13.36 by 13.36 Å at 90° (1.78 nm²) that is 25 Å high.", "dft": "Plane-wave PAW DFT, with a cutoff of 540 eV (around which the plane waves fade out), a 2×2 mesh of k-points shifted from Γ by 0.5 and 0.5 of a step, Gaussian smearing of 0.2 eV and a dipole correction. Each gas is one molecule in a box, at the same cutoff. Structures were converged on r²SCAN+rVV10's own forces, nearly always to 0.04 eV/Å, and to 0.1 unless a doubt says otherwise, by our optimiser, in which a learned potential only chooses the next point. Each energy is then a single point with a search for lower electronic states, magnetic ones included. The values in optB88-vdW, rev-vdW-DF2 and RPBE are such single points on r²SCAN+rVV10's structures, and not those methods' own minima or saddles. RPBE has no dispersion term, so can put a state that dispersion binds, as it does a large adsorbed molecule, far too high.", "form": "Its form is the product of a first reaction on the clean face: scission of its O–H bond at the face's N. Our rule on r²SCAN+rVV10's rates picked it as the likeliest to last, of the forms that were calculated. The hydrogen that it leaves on the face is taken to go as H₂, with no barrier calculated. The fragment may well go on to lose more, which this layer leaves out.", "search": "Molecules were added one at a time, from 789 starts in all, which the potential PET-MAD (PET-MAD-S 1.6, learned from r²SCAN without spin), with D3(BJ) added, relaxed and ranked. The molecules could change their sites, and evenly spaced starts were tried too. The best were also annealed from 450 K with a second learned potential. At each listed coverage DFT took a few steps from the best few of each search, and relaxed the lowest. A lower packing may exist.", "lower_forms": "In r²SCAN+rVV10, the search for a precursor's reactions on this layer found the layer with a hole 0.09 eV lower. In r²SCAN+rVV10, the search for a molecule's loss from this layer found the cell with 7 molecules 0.21 eV lower. DFT relaxed each such form, in which molecules or protons have moved. The energies below are the lowest forms', but the structures, their other properties and the run times are the first search's. RPBE wasn't run on all those forms, so some energies lack it."}, "known_errors": ["This method's transition states missed our check against measurements: r²SCAN+rVV10 put 18 of 19, mostly of small molecules on silicon and metals, lower against the gas than experiments do, and was off by 0.38 eV on average (76% of their mean size, or 3.7 decades in a rate at 250 °C), and rev-vdW-DF2 by 0.30 eV (59%). A second check judged r²SCAN+rVV10's mean errors by pass marks that we fixed beforehand. Its measurements are mostly of small molecules, and its desorptions mostly of weakly bound ones, near 200 K. The 55 free-energy barriers to desorption from metals were 22% off, mostly too high, which passes, but is no better than guessing one value for all (rev-vdW-DF2 was 30% off, mostly too low, and misses). Without Au and Ag r²SCAN+rVV10's error is 32%, which would miss. The 31 on bare oxides and graphite were 18% off, which passes (rev-vdW-DF2 was 29% off, and misses). The 20 prefactors of desorption were 1.5 decades off, mostly too high, which only just passes, but is no better than guessing one value for all. The 16 free-energy barriers to a first reaction on metals were 26% off, mostly too low, which misses (rev-vdW-DF2 was 26% off, mostly too low, and misses). The 14 free-energy barriers to a layer's decomposition on metals were 51% off, mostly too high, which misses, and is no better than guessing one value for all (rev-vdW-DF2 was 50% off, and misses). The worst was four times too high, in a perfect layer that left its fragments no free site, and 3 more layers gave no value. The 10 chances that a precursor reacts at a collision were 4.2 decades off, too high in 8, which misses, and is no better than guessing one value for all (rev-vdW-DF2 was 4.0 decades off, too high in 8, and misses). About half of those references are our estimates from the dose that saturates a face, whereas the calculation is for its best site. The 12 chances that H₂ or CH₄ reacts at a collision with a metal were 1.6 decades off, too high in 12, which passes (rev-vdW-DF2 was 1.0 decades off, too high in 10, and passes). The 43 full layers' densities were 27% off, which misses. On metals the outcome was right for 42 of 43 molecules that react on heating, and 18 of 27 that leave whole, which misses. Another 5 of its slowest cases hadn't ended. No rate was checked for a precursor of Mo, Ru or Hf, on a native oxide, or for any precursor on a layer.", "Of 30 random early layers that were searched again, twice as hard and from another seed, 28 (nine on conductors) were compared in r²SCAN+rVV10, as the other two had since been given another form. The full layer's count changed in 10 (36%), by one molecule in seven and by two in three, so its density is rough. At the same coverage the mean energy of adding moved by 0.05 eV on average (4% of its mean size), either way. The first molecule's moved by over 0.1 eV in five, and by 0.69 eV (32%) at most.", "Every molecule takes one form, that of the first on the clean face, and counts only if it lies about as close to the face as that. Later reactions, such as further bonds to the face or cross-links, are left out, as are the barriers to adding each molecule. The cell holds a whole number of molecules, so the density comes in steps of 0.56 per nm². A real layer has disorder and gaps that so small a cell can't show.", "Energies are electronic ones, extrapolated to no smearing, with no zero-point, thermal or entropy terms and no spin–orbit coupling. They hold for this slab and coverage, and the slab's size wasn't varied for this case.", "These are calculated steps on ideal slabs, and no forecast of whether or where a film grows, even where the methods agree. A rule that we built on such steps called 22 of 50 published cases of selective deposition rightly (44%), where always saying “no selectivity” gets 25."], "doubts": ["Some of these results are doubtful; see the notes after them."], "coverages": {"about": "An energy of adding is the equation's, for each molecule that was added since the row before, and is negative where that is favourable. Heights are those of each molecule's top atom above the clean face's four highest heavy atoms. The hidden share and the widest opening (a circle's diameter) are of the molecules' van der Waals spheres, seen from straight above. The spacing is the mean distance to the nearest molecule's foot. Charges are Bader's, for each molecule's largest fragment. All but the energies are r²SCAN+rVV10's.", "in_order": [{"molecules": 0, "per_nm2": 0.0, "dipole_e_Å": -0.25, "work_function_eV": 2.81}, {"molecules": 1, "per_nm2": 0.6, "energy_of_adding_eV": {"r²SCAN+rVV10": -2.63, "rev-vdW-DF2": -2.32, "optB88-vdW": -2.52, "RPBE": -1.48}, "bonds_to_the_face": {"O–Ti": {"for_each_molecule": 2.0, "mean_Å": 2.08}}, "heights_Å": [5.8], "spacing_Å": 13.4, "hidden_share": 0.17, "widest_opening_Å": 12.2, "charge_e": -0.75, "dipole_e_Å": -0.33, "work_function_eV": 2.88}, {"molecules": 2, "per_nm2": 1.1, "bonds_to_the_face": {"O–Ti": {"for_each_molecule": 2.0, "mean_Å": 2.08}}, "heights_Å": [5.8, 5.8], "spacing_Å": 6.0, "hidden_share": 0.33, "widest_opening_Å": 7.8, "charge_e": -0.75, "dipole_e_Å": -0.38, "work_function_eV": 2.92}, {"molecules": 3, "per_nm2": 1.7, "bonds_to_the_face": {"O–Ti": {"for_each_molecule": 2.0, "mean_Å": 2.07}}, "heights_Å": [5.8, 5.8, 5.8], "spacing_Å": 4.8, "hidden_share": 0.48, "widest_opening_Å": 6.6, "charge_e": -0.74, "dipole_e_Å": -0.42, "work_function_eV": 2.96}, {"molecules": 4, "per_nm2": 2.2, "bonds_to_the_face": {"O–Ti": {"for_each_molecule": 2.0, "mean_Å": 2.07}}, "heights_Å": [5.8, 5.8, 5.8, 5.9], "spacing_Å": 5.1, "hidden_share": 0.64, "widest_opening_Å": 5.4, "charge_e": -0.74, "dipole_e_Å": -0.45, "work_function_eV": 2.98}, {"molecules": 5, "per_nm2": 2.8, "bonds_to_the_face": {"O–Ti": {"for_each_molecule": 2.0, "mean_Å": 2.07}}, "heights_Å": [5.7, 5.8, 5.8, 5.8, 5.8], "spacing_Å": 5.0, "hidden_share": 0.8, "widest_opening_Å": 2.4, "charge_e": -0.73, "dipole_e_Å": -0.47, "work_function_eV": 2.99}, {"molecules": 6, "per_nm2": 3.4, "bonds_to_the_face": {"O–Ti": {"for_each_molecule": 2.0, "mean_Å": 2.07}}, "heights_Å": [5.5, 5.7, 5.8, 5.8, 5.9, 5.9], "spacing_Å": 4.2, "hidden_share": 0.9, "widest_opening_Å": 2.1, "charge_e": -0.72, "dipole_e_Å": -0.52, "work_function_eV": 3.03}, {"molecules": 7, "per_nm2": 3.9, "is": "the full layer", "energy_of_adding": "In r²SCAN+rVV10 it's -0.95 eV between the first search's packings, and -1.16 between the lowest forms found. What lowered one of the two cells may lower the other too, so it probably lies between those.", "bonds_to_the_face": {"O–Ti": {"for_each_molecule": 2.0, "mean_Å": 2.08}}, "heights_Å": [5.2, 5.6, 5.9, 5.9, 5.9, 6.0, 6.1], "spacing_Å": 4.1, "hidden_share": 0.96, "widest_opening_Å": 1.2, "charge_e": -0.71, "dipole_e_Å": -0.59, "work_function_eV": 3.09}, {"molecules": 8, "per_nm2": 4.5, "is": "one more than the full layer", "energy_of_adding": "In r²SCAN+rVV10 it's +0.19 eV between the first search's packings, and +0.40 between the lowest forms found. What lowered one of the two cells may lower the other too, so it probably lies between those.", "bonds_to_the_face": {"O–Ti": {"for_each_molecule": 2.0, "mean_Å": 2.1}}, "heights_Å": [5.1, 5.1, 5.8, 5.9, 5.9, 6.1, 6.2, 6.2], "spacing_Å": 4.1, "hidden_share": 1.0, "widest_opening_Å": 0.3, "charge_e": -0.71, "dipole_e_Å": -0.68, "work_function_eV": 3.17}]}, "full_layer": {"criterion": "By our own criterion the layer is full once further molecules would each gain over 2.0 eV less than the first, on average. That is, roughly and within bounds of our own, how much more weakly a molecule could bind and still be taken up and stay at 200 °C.", "molecules": 7, "per_nm2": 3.9, "count_by_each_method_among_the_listed_coverages": {"r²SCAN+rVV10": 7, "rev-vdW-DF2": 7, "optB88-vdW": 7, "RPBE": 5}}, "values": [{"quantity": "the energy of adding the first molecule", "eV": {"r²SCAN+rVV10": -2.63, "rev-vdW-DF2": -2.32, "optB88-vdW": -2.52, "RPBE": -1.48}, "agreement": "The slab's 3 methods with dispersion agree on the sign, and span 0.31 eV, or 12% of r²SCAN+rVV10's value. RPBE, without dispersion, has the same sign as r²SCAN+rVV10."}, {"quantity": "the mean energy of adding a molecule, up to the full layer", "eV": {"r²SCAN+rVV10": -2.45, "rev-vdW-DF2": -2.09, "optB88-vdW": -2.4, "RPBE": -0.54}, "agreement": "The slab's 3 methods with dispersion agree on the sign, and span 0.36 eV, or 15% of r²SCAN+rVV10's value. RPBE, without dispersion, has the same sign as r²SCAN+rVV10."}], "notes": ["On a 3×3 mesh of k-points, r²SCAN+rVV10 moves the first molecule's energy by -0.05 eV (2%).", "On a 3×3 mesh of k-points, r²SCAN+rVV10 moves the full layer's mean energy by -0.03 eV (1%).", "optB88-vdW's values are less sure, since the program warned of the cell with 1 molecule, the cell with 2 molecules, the cell with 3 molecules, the cell with 4 molecules, the cell with 5 molecules, the cell with 6 molecules, the cell with 7 molecules, the cell with 8 molecules and the layer with a hole (density in vacuum).", "rev-vdW-DF2's values are less sure, since the program warned of the cell with 1 molecule, the cell with 2 molecules, the cell with 3 molecules, the cell with 4 molecules, the cell with 5 molecules, the cell with 6 molecules, the cell with 7 molecules, the cell with 8 molecules and the layer with a hole (density in vacuum).", "RPBE's values are less sure, since the program warned of the cell with 1 molecule, the cell with 2 molecules, the cell with 3 molecules, the cell with 4 molecules, the cell with 5 molecules, the cell with 6 molecules, the cell with 7 molecules, the cell with 8 molecules and the layer with a hole (density in vacuum)."], "structure": {"about": "The full layer as r²SCAN+rVV10 relaxed it, in Å, without the hydrogens on carbon. The vacuum lies along +z.", "cell_in_the_plane": [[13.36, 0.0], [0.0, 13.36]], "molecules": ["C 9.00 7.09 16.20; C 8.83 5.57 16.38; C 7.39 5.23 16.75; C 9.71 5.09 17.53; C 9.17 4.96 15.00; O 8.27 4.28 14.42; O 10.29 5.25 14.48", "C 5.62 11.48 16.81; C 7.10 11.42 16.47; C 7.64 10.04 16.79; C 7.92 12.45 17.25; C 7.27 11.73 14.98; O 6.78 12.79 14.49; O 7.92 10.88 14.31", "C 10.29 2.18 16.56; C 11.01 0.92 16.12; C 11.16 0.04 17.36; C 12.38 1.29 15.49; C 10.29 0.28 14.93; O 10.64 -0.85 14.49; O 9.47 1.05 14.34", "C 3.38 2.90 17.20; C 4.03 1.71 16.50; C 3.17 0.48 16.84; C 5.48 1.59 16.95; C 3.99 1.93 14.99; O 2.96 1.50 14.39; O 4.96 2.51 14.44", "C -0.76 6.55 16.74; C 0.28 5.46 16.53; C -0.27 4.10 16.95; C 1.49 5.77 17.41; C 0.59 5.40 15.02; O 1.13 4.38 14.51; O 0.21 6.41 14.36", "C 2.99 7.92 15.01; C 4.29 7.28 15.50; C 4.22 5.75 15.35; C 4.58 7.70 16.95; C 5.46 7.83 14.68; O 6.40 7.04 14.36; O 5.42 9.05 14.37", "C 11.99 10.03 17.09; C 13.39 10.32 16.54; C 14.45 9.57 17.34; C 13.77 11.79 16.66; C 13.43 10.04 15.02; O 14.46 10.45 14.41; O 12.43 9.51 14.47"], "atoms_of_the_face_that_they_are_bonded_to": "Ti 2.66 1.36 12.38; Ti 12.05 9.36 12.41; Ti 1.34 10.68 12.38; Ti 6.68 -0.05 12.41; Ti 9.33 1.33 12.35; Ti 0.00 6.67 12.36; Ti 2.68 8.03 12.21; Ti 5.35 9.38 12.32; Ti 8.04 10.67 12.34; Ti 10.69 12.04 12.39; Ti 1.32 4.03 12.40; Ti 6.69 6.70 12.33; Ti 5.35 2.65 12.40; Ti 8.01 4.01 12.40; Ti 10.66 5.34 12.40"}, "notes_on_the_results": {"doubts": ["The program warned of the cell with 1 molecule (density in vacuum).", "The program warned of the cell with 2 molecules (density in vacuum).", "The program warned of the cell with 3 molecules (density in vacuum).", "The program warned of the cell with 4 molecules (density in vacuum).", "The program warned of the cell with 5 molecules (density in vacuum).", "The program warned of the cell with 6 molecules (density in vacuum).", "The program warned of the cell with 7 molecules (density in vacuum).", "The program warned of the cell with 8 molecules (density in vacuum).", "The program warned of the layer with a hole (density in vacuum)."]}, "run_times": ["search for a layer's packing with the learned potential PET-MAD and D3(BJ), 9 runs (176 to 304 atoms): 246 to 2,326 s each on 32 vCPUs (AMD EPYC, Intel Xeon).", "r²SCAN+rVV10 relaxation, with the learned potential PET-MAD choosing the steps, 3 runs (160 to 256 atoms): 131 to 1,055 s each on 16 vCPUs (AMD EPYC).", "r²SCAN+rVV10 single point, with a search for lower electronic states, 11 runs (160 to 288 atoms): 965 to 3,982 s each on 16 vCPUs (AMD EPYC, Intel Xeon).", "anneals by molecular dynamics, and relaxations with a learned potential, and not DFT, 8 runs (176 to 288 atoms): 54 to 209 s each on one shared H100.", "r²SCAN+rVV10 start of a relaxation, with the learned potential PET-MAD choosing the steps, 38 runs (176 to 288 atoms): 194 to 1,979 s each on 16 vCPUs (AMD EPYC, Intel Xeon).", "r²SCAN+rVV10 relaxation of a molecule in the DFT code, with the learned potential PET-MAD choosing the steps, 2 runs (2 to 17 atoms): 11 to 28 s each on 8 vCPUs (AMD EPYC).", "r²SCAN+rVV10 single point of a molecule in the DFT code, with a search for lower electronic states, 2 runs (2 to 17 atoms): 20 to 29 s each on 8 vCPUs (AMD EPYC).", "search for a layer's weakest molecule with the learned potential PET-MAD and D3(BJ) (272 atoms): 299 s on 16 vCPUs (AMD EPYC).", "rev-vdW-DF2 single point, with a search for lower electronic states, 10 runs (160 to 288 atoms): 280 to 1,272 s each on 16 vCPUs (AMD EPYC, Intel Xeon).", "optB88-vdW single point, with a search for lower electronic states, 10 runs (160 to 288 atoms): 423 to 1,979 s each on 16 vCPUs (AMD EPYC, Intel Xeon).", "RPBE single point, with a search for lower electronic states, 10 runs (160 to 288 atoms): 390 to 2,181 s each on 16 vCPUs (AMD EPYC, Intel Xeon).", "rev-vdW-DF2 single point of a molecule in the DFT code, with a search for lower electronic states, 2 runs (2 to 17 atoms): 18 to 24 s each on 8 vCPUs (AMD EPYC).", "optB88-vdW single point of a molecule in the DFT code, with a search for lower electronic states, 2 runs (2 to 17 atoms): 16 to 24 s each on 8 vCPUs (AMD EPYC).", "RPBE single point of a molecule in the DFT code, with a search for lower electronic states, 2 runs (2 to 17 atoms): 9 to 20 s each on 8 vCPUs (AMD EPYC).", "r²SCAN+rVV10 single point, with a search for lower electronic states, 3 runs (160 to 272 atoms): 1,193 to 2,204 s each on 32 vCPUs (AMD EPYC, Intel Xeon)."]}